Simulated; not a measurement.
{"formula": "YRhCu4", "space_group": "F-43m", "property": "optical response and colour of a metal", "method": {"name": "r²SCAN", "program": "dft", "known_error": "In our tests on 21 metals, its reflectance near 633 nm missed the measured one by 4 percentage points in the median, but by 19 to 28 in copper, TiN and AuAl₂, and in an earlier test by 38 in VN."}, "notes": ["The spectrum is that of independent particles, without local fields or spin–orbit coupling. The free electrons' damping isn't calculated, but taken as 0.1 eV. The transitions between bands are smeared by 0.1 eV, and their lifetimes, which would smooth peaks and dips, are left out.", "A reflectance is a flat surface's at normal incidence, and the colour is that of its mirror reflection in daylight. They and ε are means over polarisations. The film is free-standing and has that mean ε, and the sunlight is AM1.5G. The sphere is far smaller than the wavelength, and a value for a range is a mean over photon energy. The dip is the lowest clear local minimum from 390 to 750 nm, and its place is only rough.", "r²SCAN puts the filled d bands of Cu too high, so any transitions from them begin too low, in a true metal by some tenths of an eV.", "The lowest plasmon is taken as the first energy at which ε₁ rises through zero with an ε₂ under 2, or under 5 if that zero is sharp. The strongest peak of energy loss can lie far higher. Over 8 eV ε₁ often grazes zero, so the plasmon can be many eV wide, and another zero could have counted. Its energy hasn't been tested against measurement."], "structure": {"cell": {"a": 6.973}, "sites": [["Y", "4a", 0, 0, 0], ["Rh", "4c", 0.25, 0.25, 0.25], ["Cu", "16e", 0.6239, 0.6239, 0.6239]], "relaxed_in": "r²SCAN", "starting_structure": "a calculated one from the Alexandria database"}, "values": {"unscreened_plasma_energy_of_free_electrons_eV": 3.75, "lowest_plasmon_eV": 12.77, "interband_onset_eV": null, "reflectance_percent": {"450 nm": 55, "550 nm": 62, "633 nm": 54, "650 nm": 54}, "permittivity_at_633_nm": {"ε1": -1.1, "ε2": 19}, "dip_in_reflectance": {"wavelength_nm": 640, "reflectance_percent": 54}, "interband_ε2": {"0.5 eV": 89, "0.75 eV": 46, "1 eV": 21, "1.25 eV": 43, "1.5 eV": 44, "2 eV": 20, "3 eV": 9.6, "5 eV": 7.7}, "plasmonic_quality_−ε1/ε2_at_633_nm": 0.06, "colour_CIELAB": {"L*": 82, "a*": -8, "b*": 4, "C*": 9}, "sunlight_absorbed_by_an_opaque_piece_percent": 37, "daylight_through_a_10_nm_film_percent": 21, "absorption_of_a_small_sphere_in_water_um2_per_um3": {"400 to 700 nm": 19, "700 to 1350 nm": 3.9}, "mean_interband_ε2_from_800_to_2500_nm": 45}, "ground_state": {"method": "r²SCAN", "program": "dft", "energy_above_hull_meV_per_atom": 57, "magnetic_order": "none"}, "notes_on_the_results": {"notes": ["The mean ε₁ first rises through zero at 0.98 eV, but with an ε₂ of 22 that is too damped to count as a plasmon. The lowest zero that is sharp, or has little loss, is the plasmon at 12.77 eV.", "Up to 8 eV, the mean ε₂ of the transitions between bands has local peaks of 46 at 1.4 eV, 23 at 2.2 eV and 16 at 4.1 eV. It is already over 1 at 0.3 eV, the lowest energy that is looked at, so no onset is given. A clear window, in which it stays under 1 just above the plasmon, is looked for only where the plasmon lies under 5 eV.", "Between 0.5 and 5 eV, a small sphere of it in water absorbs with its most prominent peak at 3.60 eV, where its cross-section for each volume is 42 μm² per μm³ and ε is −0.36 + 7.9i. By 5 eV that cross-section has risen further, to 66. The sphere's plasmon needs ε₁ near −3.5 and a small ε₂.", "The remaining notes are on the crystal's structure and ground state.", "The crystal lies 57 meV per atom above another structure of this formula, one built by analogy with a form of LaNi₄Rh, in space group Cmmm."]}, "run_times": {"this_property": ["r²SCAN single point with independent-particle optics (6 atoms, 9×9×9 k-mesh, 90 bands, k·p interpolation between the k-points): 39 s on 4 vCPUs (Intel Xeon)."]}}